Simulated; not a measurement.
{"formula": "C16H15BrCl3NO2", "space_group": "P-1", "property": "point defect", "of": {"defect": "H vacancy", "site": ["H", "2i", 0.1564, 0.4631, 0.906]}, "method": {"name": "r²SCAN+rVV10 supercell at one k-point, searched from several starting structures in PBEsol, corrected for its size, and set against HSE06's band edges", "program": "VASP 6.6.1, with our DFT code for the band edges and the permittivity, and pydefect 0.10.1 for the correction"}, "notes": ["Only the nearest neighbours are listed, so longer bonds may be left out.", "The remaining notes are on the crystal's structure and ground state.", "In a crystal of molecules, the gap in r²SCAN+rVV10 was typically 35 to 45% narrower than by G₀W₀ in our tests."], "caution": "Some of these results are doubtful; see the notes after them.", "structure": {"cell": {"a": 7.332, "b": 9.922, "c": 12.193, "alpha": 76.22, "beta": 80.75, "gamma": 77.05}, "sites": [["C", "2i", 0.0485, 0.2763, 0.4113], ["C", "2i", 0.0858, 0.04, 0.3566], ["C", "2i", 0.0896, 0.9231, 0.6734], ["C", "2i", 0.1028, 0.6709, 0.6705], ["C", "2i", 0.1632, 0.1315, 0.4068], ["C", "2i", 0.2175, 0.5304, 0.6549], ["C", "2i", 0.2204, 0.7855, 0.6601], ["C", "2i", 0.2283, 0.3807, 0.8612], ["C", "2i", 0.2646, 0.408, 0.7424], ["C", "2i", 0.26, 0.6954, 0.1488], ["C", "2i", 0.2856, 0.2436, 0.9193], ["C", "2i", 0.2871, 0.4887, 0.5538], ["C", "2i", 0.3611, 0.7418, 0.747], ["C", "2i", 0.3603, 0.2958, 0.6879], ["C", "2i", 0.3781, 0.1325, 0.8657], ["C", "2i", 0.4175, 0.1586, 0.7482], ["H", "2i", 0.0191, 0.7311, 0.5011], ["H", "2i", 0.0316, 0.6569, 0.7575], ["H", "2i", 0.1433, 0.3507, 0.3983], ["H", "2i", 0.1458, 0.9967, 0.706], ["H", "2i", 0.1733, 0.9381, 0.3492], ["H", "2i", 0.1564, 0.4631, 0.906], ["H", "2i", 0.2901, 0.7226, 0.8337], ["H", "2i", 0.283, 0.5495, 0.4679], ["H", "2i", 0.3427, 0.9014, 0.5223], ["H", "2i", 0.4024, 0.7007, 0.1584], ["H", "2i", 0.4199, 0.0272, 0.9156], ["H", "2i", 0.4414, 0.8248, 0.7383], ["H", "2i", 0.453, 0.2973, 0.5141], ["H", "2i", 0.4591, 0.6452, 0.7338], ["H", "2i", 0.4885, 0.0741, 0.705], ["O", "2i", 0.314, 0.0898, 0.4481], ["O", "2i", 0.3186, 0.8049, 0.5469], ["N", "2i", 0.3715, 0.3488, 0.5733], ["Br", "2i", 0.235, 0.2014, 0.0811], ["Cl", "2i", 0.1219, 0.7019, 0.2819], ["Cl", "2i", 0.1746, 0.842, 0.0438], ["Cl", "2i", 0.2669, 0.5335, 0.1096]], "relaxed_in": "r²SCAN+rVV10", "starting_structure": "a measured one from the Crystallography Open Database"}, "values": {"stable_charges": null, "transition_levels": null, "formation_energy_with_fermi_level_at_valence_band_top_eV": null, "formation_energy_with_fermi_level_in_mid_gap_eV": null}, "ground_state": {"method": "r²SCAN+rVV10", "program": "our DFT code", "energy_above_hull_meV_per_atom": 257, "magnetic_order": "none"}, "notes_on_the_results": {"notes": ["Charges from +3 to −1 were calculated, in a supercell of 152 atoms whose images lie 10.9 Å apart. There, at one mean-value k-point, away from Γ, VASP relaxed 13 defect structures with PBEsol, and then, with r²SCAN+rVV10, the best at each charge that the defect held. A relaxation stops, often at its first step in the second functional, once it is predicted to gain under 4 meV more in the first or 8 meV in the second, and that gain is counted. One that runs out of steps may have up to 50 meV left. The size correction (after Kumagai and Oba) uses a static permittivity of 3.0 to 3.9 by axis. Of two sites it is on the one that is lowest at a charge of +1, by 0.10 eV in PBEsol. Its other charges were started only there, and on another site its levels may differ. Of the 15 sites that H has, only three were calculated.", "The band edges are HSE06's, by our DFT code, 2.9 eV apart. Aligned by the mean electrostatic potential, HSE06's valence-band top lies 0.36 eV below r²SCAN+rVV10's, and its conduction-band bottom 0.49 eV above r²SCAN+rVV10's, whose gap is 2.02 eV with the supercell's settings. Unless it is said below, a deep level stays put while those edges move, so its depth changes by that edge's shift.", "The defect's levels aren't settled, since at a charge of +3 the whole cell rearranged. Started from the same rearrangement, the perfect supercell gains nothing that matters in PBEsol, so the rearrangement is the defect's own, and reaches too far for this cell.", "The study goes on without counting those runs of the defect, so none of the numbers below is settled. That leaves no calculated state at a charge of +3, though one there may be stable. It may lie far lower, so any formation energy below may be far too high, and any charge beyond those that were calculated is a guess. As the Fermi level rises through the gap, the defect's charge goes from 0 to −1. (0/−1) lies 2.38 eV above the valence-band top and 0.49 eV below the conduction-band bottom.", "At a charge of 0, with one unpaired electron and 70% of the atoms' spin on one C, its nearest C (at first 1.08 Å away) moves about 0.05 Å outwards. At a charge of −1, one Cl atom nearby moves 1.3 Å towards the site, and then has 1 C at 1.81 Å, while one other Cl atom moves 1.2 Å towards the site.", "Formation energy, not settled: 2.36 eV with the Fermi level in mid-gap (2.36 eV at the valence-band top and 1.88 eV at the conduction-band bottom), with a chemical potential, counted from the element at 0 K, of −0.32 eV for H, in equilibrium with elemental C, solid CH₄ from the Materials Project, solid HCl from the Materials Project, solid NH₄Br from the Materials Project and solid NH₄(HCl)₃Cl (structure by analogy). By these energies the crystal can't form from Br₂, Cl₂, H₂, N₂ and O₂ at 1000 K and 1 bar (−1.08 eV for Br, −1.20 eV for Cl, −0.71 eV for H, −1.03 eV for N and −1.10 eV for O), so, of the growths that its competing phases allow, the one that needs the least of those gases is taken, whether or not it is the best. These energies put the crystal 257 meV per atom above its competing phases of other formulas, so it is taken as level with them, which narrows the chemical potentials' range or fixes them.", "At a charge of −1 the defect can capture a hole from the valence-band top, which frees 2.38 eV. Its luminescence isn't settled, since its levels aren't, so these numbers are only for information. The atoms then move, by 7.0 amu^½ Å in mass-weighted distance, and give 0.69 eV to phonons, so the emission peaks at 1.69 eV. Of that relaxation, 0.08 eV is the correction for the cell's size, mostly for the ions' polarisation beyond it. The motion and its forces are only those within the cell. By the forces that set off that motion, the phonons' mean energy is 86 meV, and so the Huang–Rhys factor is 8.0. That makes the band 0.57 eV wide at half its height in the cold, and 0.59 eV at 300 K. The two states' parabolas cross 1.0 eV up, which is the classical barrier to capture without light. Any error in HSE06's gap passes into these energies.", "At a charge of +3 at least one starting structure didn't settle, or rearranged the whole cell, and is left out. It didn't settle on every site, so a lower one may have been missed.", "These further numbers aren't settled. A state at a charge of +3 isn't counted, since the whole cell rearranged. If it is counted, then by r²SCAN+rVV10's own states, at +3, +1, 0 and −1, the uncounted state at a charge of +3 misses being stable by 0.79 eV. A carrier in a wide orbital is counted from its band edge there, and moves with it from r²SCAN to HSE06. The energy of so spread a hole depends on the cell. At its one k-point, the perfect crystal's highest filled level lies 0.02 eV below the valence-band top.", "The remaining notes are on the crystal's structure and ground state.", "Its volume ends 7% smaller than in the measured structure from which it began. The calculation leaves out thermal and zero-point expansion."], "on_the_method": {"known_error": "This sort of defect wasn't checked systematically, but donors' levels deeper than 0.1 eV were 0.4 eV from measured ones on average, and anion vacancies' 0.6 eV; formation energies were 0.5 eV off for Schottky and Frenkel pairs, nearly all in halides, and a like calculation of neutral oxygen vacancies was 0.8 eV off."}}, "run_times": {"this_property": ["Our DFT code, r²SCAN single point, 2 runs (76 atoms): 6 s (12 k-points) and 18 s (60 k-points) on 16 vCPUs (AMD EPYC).", "Our DFT code, r²SCAN single point with band energies, 4 runs (76 atoms): from 10 s (12 k-points, bands at 15 k-points) to 33 s (12 k-points, bands at 54 k-points) on 16 vCPUs, summing to 80 s.", "Our DFT code, HSE06 single point with band energies (76 atoms, 12 k-points, bands at 2 k-points): 7.5 min on 32 vCPUs (Intel Xeon).", "Our DFT code, r²SCAN DFPT Γ-point phonons, permittivity and Born charges with their ground state (76 atoms, 24 k-points, further k-points of its own for the field's response): 8.3 min on 16 vCPUs (Intel Xeon).", "pydefect, finite-size charge corrections, 15 runs: 2 to 3 s each on 4 vCPUs, summing to 39 s.", "Its runs, timed or not, include those on the perfect crystal, and any on an element, but not those behind its hull of competing phases."]}}